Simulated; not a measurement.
{"formula": "Sr2N2F", "space_group": "C2/c", "property": "plasma frequency and Fermi velocity", "method": {"name": "r²SCAN", "program": "The DFT code and BoltzTraP2 26.3.1", "known_error": "In our tests on 28 metals, its plasma frequencies missed the measured ones by 13% in the median and were mostly too high, most of all in the magnets Fe and FeSn, at 1.7 and 2.6 times the measured."}, "notes": ["BoltzTraP2 interpolated the bands from 1702 irreducible k-points. The sums over the Fermi surface are at 300 K, without spin–orbit coupling. The plasma frequency is Drude's, unscreened. All electrons are taken to have one mean free path λ, which isn't calculated. Correlations that make electrons heavier are left out.", "These are the figures of the magnetic order that is given, and can change much with that order."], "caution": "Some of these results are doubtful; see the notes after them.", "values": {"plasma_frequency_eV": 0.48, "rms_fermi_velocity_1e5_m_per_s": 1.35, "resistivity_times_mean_free_path_1e-16_ohm_m2": 312, "lowest_plasma_frequency_eV": 0.21, "highest_plasma_frequency_eV": 0.68, "resistivity_times_mean_free_path_along_best_axis_1e-16_ohm_m2": 166, "resistivity_times_mean_free_path_along_worst_axis_1e-16_ohm_m2": null}, "structure": {"cell": {"a": 13.336, "b": 4.326, "c": 6.515, "beta": 107.26}, "sites": [["Sr", "8f", 0.1382, 0.1759, 0.1104], ["N", "8f", 0.2212, 0.3675, 0.5162], ["F", "4e", 0, 0.9206, 0.25]], "relaxed_in": "r²SCAN", "starting_structure": "a calculated one from the Alexandria database"}, "ground_state": {"method": "r²SCAN", "program": "dft", "energy_above_hull_meV_per_atom": 76, "magnetic_order": "antiferromagnetic"}, "notes_on_the_results": {"notes": ["The plasma frequency is 0.68 eV along b, 0.44 at 4° from c and 0.21 at 4° from the normal to the bc plane, with a root mean square of 0.48. On their own k-mesh, these sums have 0.087 states per eV and atom at the Fermi level.", "The resistivity times λ is 166 × 10⁻¹⁶ Ω m² along b, 361 at 6° from c and 1200 at 6° from the normal to the bc plane, with a harmonic mean of 312. A product of over 999 isn't given as a value, since it is only rough, and the k-mesh's noise can make it far too low.", "In this method it has few carriers, whose number rests on a slight overlap of the bands, so these figures are only rough.", "The remaining notes are on the crystal's structure and ground state.", "DFT often gives a metal weak moments that the real one lacks, so this one's may not be real.", "The ground state's bands, in r²SCAN, touch or overlap only slightly, and that functional can close a real gap."]}, "run_times": {"this_property": ["r²SCAN single point with band energies, 5 runs (10 atoms, 576 k-points, spin-polarised): from 49 s (bands at 218 k-points) to 70 s (bands at 1,702 k-points) on 16 vCPUs (AMD EPYC), summing to 4.9 min.", "BoltzTraP2, band interpolation and Boltzmann transport, 3 runs (10 atoms, 6 bands): from 3 s (218 irreducible k-points) to 16 s (1,702 irreducible k-points) on 4 vCPUs (AMD EPYC), summing to 23 s.", "Together these used 80 vCPU-minutes."]}}